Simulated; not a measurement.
{"formula": "Cs2CuMnBr6", "space_group": "P4/nmm", "property": "effective masses", "method": {"name": "r²SCAN+U+rVV10 without spin–orbit coupling or phonons, as the bare bands' conductivity masses, averaged over each edge's carriers at 300 K", "program": "The DFT code and BoltzTraP2 26.3.1", "known_error": "We have no test on magnets, whose masses depend strongly on the functional and the U."}, "notes": ["A carrier's mass is the harmonic mean over directions.", "The distance to the next band is the least at one k-point, among the states within 0.1 eV of the edge.", "A density-of-states mass is that of one band with both spins which would hold as many carriers.", "The moments are held in their order, which a real crystal may have lost at 300 K. Another order, even of nearly the same energy, can halve or double a heavy mass.", "The calculated cell is nearly 2 copies of a smaller one. That folds the bands, so the next band can be the same one, brought from another wavevector.", "These masses can depend strongly on the U, and with the same U two codes differed by a quarter in one of our tests. Real carriers in such a crystal may hop as small polarons, which are left out.", "The remaining notes are on the crystal's structure and ground state.", "r²SCAN binds monovalent Cu in halides too weakly against divalent Cu and the metal, by 0.3 to 0.5 eV for each Cu atom in our tests against measurement. So it makes the real CuCl, CuBr and CuI unstable, and halides with less Cu too stable.", "r²SCAN+U+rVV10 can choose the wrong magnetic order, or give one to a crystal that really has none."], "caution": "Some of these results are doubtful; see the notes after them.", "values": {"electron_mass_mₑ": 0.84, "electron_masses_by_direction_mₑ": {"in the ab plane": 0.57, "along c": 27}, "electron_density_of_states_mass_mₑ": 2.4, "effective_density_of_conduction_states_at_300_K_per_cm3": 9.3e+19, "distance_to_the_next_conduction_band_of_its_spin_eV": 0.0, "distance_to_the_conduction_bottom_of_the_other_spin_eV": 2.58, "hole_mass_mₑ": 0.73, "hole_masses_by_direction_mₑ": {"in the ab plane": 1.1, "along c": 0.43}, "hole_density_of_states_mass_mₑ": 1.2, "effective_density_of_valence_states_at_300_K_per_cm3": 3.3e+19, "distance_to_the_next_valence_band_of_its_spin_eV": 0.41, "distance_to_the_valence_top_of_the_other_spin_eV": 0.47}, "structure": {"origin_choice": 2, "cell": {"a": 7.369, "c": 11.035}, "sites": [["Cs", "2a", 0.75, 0.25, 0], ["Cs", "2b", 0.75, 0.25, 0.5], ["Cu", "2c", 0.25, 0.25, 0.2487], ["Mn", "2c", 0.25, 0.25, 0.7503], ["Br", "2c", 0.25, 0.25, 0.5213], ["Br", "2c", 0.25, 0.25, 0.9793], ["Br", "8j", 0.013, 0.013, 0.2499]], "relaxed_in": "r²SCAN+U+rVV10 (U = 1.7 eV on Mn)", "starting_structure": "a calculated one from the Alexandria database"}, "ground_state": {"method": "r²SCAN+U+rVV10", "program": "dft", "energy_above_hull_meV_per_atom": 21, "magnetic_order": "ferrimagnetic"}, "notes_on_the_results": {"notes": ["Two bands of one spin meet at the conduction bottom, to within 5 meV.", "The gap of these bands, 0.30 eV, is well under HSE06's, 1.16, but HSE06 can overstate the gaps of such compounds, so either may be the nearer.", "The real crystal may be a metal, without these band edges.", "The remaining notes are on the crystal's structure and ground state.", "The crystal's structure is within 0.1 Å of space group I4/mmm.", "The crystal's relaxation began in space group I4/mmm with 10 atoms in the primitive cell, and didn't keep that symmetry.", "The gap depends on the magnetic order: on the k-points of the final runs in r²SCAN+U+rVV10, an order with opposed spins at +9.1 meV per Mn has a gap about 0.5 eV wider than the given order's.", "The crystal has moments on Cu, which has no U, and in our tests on such compounds so narrow a gap in r²SCAN+U+rVV10 was typically a seventh of HSE06's."]}, "run_times": {"this_property": ["r²SCAN+U+rVV10 single point with band energies, 7 runs (20 atoms, 72 k-points, spin-polarised): from 42 s (bands at 26 k-points) to 2.4 min (bands at 266 k-points) on 16 vCPUs (Intel Xeon), summing to 12 min.", "BoltzTraP2, band interpolation and Boltzmann transport (20 atoms, 6 bands, 672 irreducible k-points): 9 s on 4 vCPUs (AMD EPYC).", "Together these used 3.1 vCPU-hours."]}}